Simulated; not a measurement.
{"formula": "ErPtSb", "space_group": "F-43m", "property": "Seebeck coefficient against doping and temperature", "of": {"carriers": "holes"}, "method": {"name": "Boltzmann equation at a constant relaxation time, on r²SCAN's bands with spin–orbit coupling", "program": "VASP 6.6.1 and BoltzTraP2 26.3.1", "known_error": "In our tests on six undoped semimetals at 300 K, it had the wrong sign in four, and missed the measured coefficients by 9 to 177 μV/K. In later tests with our DFT code on ScAs and WSi₂, whose bands overlap by over 1 eV, it had the right signs, and missed their small coefficients by up to 7 μV/K. In our tests on 18 doped crystals with gaps under 1 eV in r²SCAN, it missed 76 measured coefficients by 24 μV/K in the median, and nine in ten by under 100."}, "notes": ["The bands are VASP's, with its own PAW files, since our DFT code can't give spin–orbit coupling with the PAW files that we made to hold 4f in the core. So their gap without the coupling can differ from the ground state's.", "BoltzTraP2 interpolated the bands from 89 k-points that symmetry leaves distinct, and misses further points near the edges by about 2 meV.", "In an intermetallic compound of a transition metal, HSE06 can make the gap far too wide.", "Each mass is that of one parabolic band with as many holes and the same conductivity or Seebeck coefficient. Those are of the holes alone, and count the undoped crystal's own among them.", "While one sign of carrier conducts, the coefficient depends on how the relaxation time changes with energy, and not on its length. The second set of values has scattering in proportion to the density of states, which in doped crystals missed measurements by more, nearly always falling short, and sometimes had the wrong sign.", "Doping only moves the Fermi level in the static crystal's bands, which is crude at 10²¹ per cm³. Phonon drag and polarons are left out, and whether the crystal can be so doped or so heated isn't calculated.", "The remaining notes are on the crystal's structure and ground state.", "Er is calculated as trivalent, with its 4f electrons held in the core, so their moment and levels are left out. Its PAW file is pslibrary's, regenerated with an added f projector that was set by agreement with VASP.", "The ground state's band edges weren't searched for again with spin–orbit coupling, so its gap with that may be too wide. The ground state's two gaps alone don't show whether spin–orbit coupling has inverted the bands.", "With spin–orbit coupling a gap in r²SCAN is usually too narrow, unless the bands are inverted, so it needn't be nearer the real one than the gap without.", "The ground state's values with spin–orbit coupling are our DFT code's without it, plus the changes that VASP finds in r²SCAN, since our DFT code can't add it with our PAW files that hold 4f electrons in the core."], "caution": "Some of these results are doubtful; see the notes after them.", "structure": {"cell": {"a": 6.53}, "sites": [["Er", "4a", 0, 0, 0], ["Pt", "4c", 0.25, 0.25, 0.25], ["Sb", "4b", 0.5, 0.5, 0.5]], "relaxed_in": "r²SCAN", "starting_structure": "a calculated one from the Materials Project"}, "values": {"net_doping_per_cm3": [1e+18, 1e+19, 1e+20, 1e+21], "seebeck_coefficient_microvolt_per_K": {"300 K": [310, 167, 56, null], "600 K": [58, 234, 107, null], "900 K": [30, 154, 151, null]}, "seebeck_coefficient_with_scattering_by_density_of_states_microvolt_per_K": {"300 K": [-145, 104, 21, null], "600 K": [-112, -53, 45, null], "900 K": [-78, -77, 46, null]}, "conductivity_over_relaxation_time_1e18_per_ohm_m_s": {"300 K": [0.13, 1.2, 9.7, null], "600 K": [0.41, 1.1, 9.3, null], "900 K": [1.3, 1.7, 8.7, null]}, "undoped_seebeck_coefficient_microvolt_per_K": {"300 K": -119, "600 K": -32, "900 K": 12}, "undoped_seebeck_coefficient_with_scattering_by_density_of_states_microvolt_per_K": {"300 K": -163, "600 K": -94, "900 K": -77}, "undoped_conductivity_over_relaxation_time_1e18_per_ohm_m_s": {"300 K": 0.074, "600 K": 0.42, "900 K": 1.3}, "undoped_carriers_of_each_sign_per_cm3": {"300 K": 8.9e+16, "600 K": 1.2e+18, "900 K": 7.3e+18}, "fermi_level_below_the_valence_band_top_eV": {"300 K": [-0.04, 0.03, 0.2, null], "600 K": [-0.11, -0.01, 0.18, null], "900 K": [-0.1, -0.06, 0.15, null]}, "conductivity_mass_in_electron_masses": {"300 K": [0.22, 0.23, 0.29, null], "600 K": [0.25, 0.26, 0.3, null], "900 K": [0.29, 0.29, 0.32, null]}, "seebeck_mass_in_electron_masses": {"300 K": [0.32, 0.33, 0.41, null], "600 K": [0.36, 0.36, 0.42, null], "900 K": [0.4, 0.41, 0.45, null]}, "highest_power_factor_over_relaxation_time_1e10_W_per_m_K2_s": {"300 K": 3.5, "600 K": 11, "900 K": 25}, "doping_at_that_power_factor_per_cm3": {"300 K": 2e+19, "600 K": 7e+20, "900 K": 7e+20}, "seebeck_coefficient_at_that_power_factor_microvolt_per_K": {"300 K": 127, "600 K": 51, "900 K": 75}, "with_a_coefficient_of_at_least_100_microvolt_per_K": {"highest_power_factor_over_relaxation_time_1e10_W_per_m_K2_s": {"600 K": 11, "900 K": 22}, "doping_at_that_power_factor_per_cm3": {"600 K": 1e+20, "900 K": 3e+20}, "seebeck_coefficient_at_that_power_factor_microvolt_per_K": {"600 K": 109, "900 K": 101}}, "gap_of_these_bands_eV": 0.11}, "ground_state": {"method": "r²SCAN", "program": "our DFT code", "energy_above_hull_meV_per_atom": 0, "magnetic_order_without_4f_moments": "none"}, "notes_on_the_results": {"notes": ["The undoped crystal's own electrons and holes change the coefficient by 10 μV/K or more up to 10¹⁸ per cm³ at 300 K, up to 10¹⁹ at 600 K and up to 10¹⁹ at 900 K, and the second set's often at heavier doping and lower temperature too. Those values hang on the gap, and on giving electrons and holes the same relaxation time. In our DFT code and without spin–orbit coupling, HSE06 gives these bands a gap of 0.67 eV.", "The bands have a gap of 0.11 eV, against a gap of 0.32 eV without spin–orbit coupling. A narrow gap or an overlap can change much with the method, and these results with it. The 4f electrons of Er are held in the core. That leaves out their moments, which would scatter the carriers, and their levels, which may lie in the gap and trap them.", "Within 0.3 eV of their top, the valence bands have maxima at Γ (one valley, shared by 2 bands).", "The undoped values hang on the gap, and the coefficient above all on the assumption that electrons and holes have the same relaxation time. At 900 K the two sets disagree even in its sign, so the bands alone don't settle it. At 300 K they hold only for a perfect crystal, since a real one's defects can outnumber so few carriers.", "A null Seebeck coefficient at one doping is where the Fermi level would lie over 0.5 eV beyond the gap, which wasn't calculated.", "The highest power factor is sought among the dopings of 10¹⁷ to 10²¹ per cm³ that give the coefficient the carriers' own sign, and leave the Fermi level within 0.5 eV of the gap. At 600 and 900 K it is still rising at one of those limits. At 600 and 900 K its coefficient is under 100 μV/K in size, so the carriers' own conduction of heat would leave a poor thermoelectric.", "The remaining notes are on the crystal's structure and ground state.", "Without spin–orbit coupling, a narrow gap in r²SCAN of a compound of Sb, Te, Hg or Tl can be too wide as well as too narrow."]}, "run_times": {"this_property": ["VASP, r²SCAN single point, 2 runs (3 atoms): 21 s (4×4×4 k-mesh, light settings) and 72 s (7×7×7 k-mesh) on 4 vCPUs (AMD EPYC).", "VASP, r²SCAN single point with band energies (3 atoms, 7×7×7 k-mesh, bands at 76 k-points): 75 s on 4 vCPUs (AMD EPYC).", "VASP, r²SCAN+SOC single point with band energies, 4 runs (3 atoms, 7×7×7 k-mesh): from 5.2 min (bands at 21 k-points) to 9.7 min (bands at 29 k-points) on 4 vCPUs, summing to 28 min.", "BoltzTraP2, band interpolation and Boltzmann transport (3 atoms, 8 bands, 89 irreducible k-points): 13 s on 4 vCPUs (AMD EPYC).", "BoltzTraP2, band interpolation and search for valleys (3 atoms, 8 bands, 89 irreducible k-points): 18 s on 4 vCPUs (AMD EPYC).", "Together these used 2.1 vCPU-hours."]}}